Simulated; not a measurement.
{"formula": "NaVO2", "space_group": "C2/m", "property": "magnetocrystalline anisotropy and orbital moments", "method": {"name": "r²SCAN with spin–orbit coupling, by second variation with a local stand-in for r²SCAN's exchange–correlation kernel in the spins' response", "program": "dft", "known_error": "On insulators with first-row d³ or high-spin d⁵ ions in our tests, it missed the measured anisotropy by up to 0.35 meV per magnetic atom."}, "notes": ["These values belong to the calculated collinear order, which may well not be the real one, and another order would have others.", "The finest k-mesh has 4,480 points, with 58 empty bands and a smearing of 0.1 eV.", "The remaining notes are on the crystal's structure and ground state.", "In our tests on oxides, the gap in r²SCAN with a U missed measured ones by 0.5 eV on average, and was about as often too wide as too narrow.", "r²SCAN+U can choose the wrong magnetic order, or give one to a crystal that really has none.", "With a U, an order of the d orbitals can distort a crystal far more than it really does."], "caution": "Some of these results are doubtful; see the notes after them.", "structure": {"cell": {"a": 5.27, "b": 2.971, "c": 5.637, "beta": 108.67}, "sites": [["Na", "2a", 0, 0, 0], ["V", "2d", 0, 0.5, 0.5], ["O", "4i", 0.2288, 0, 0.7028]], "relaxed_in": "r²SCAN+U (U = 1 eV on V)", "starting_structure": "a calculated one from the Materials Project"}, "values": {"anisotropy_constant_MJ_per_m3": null}, "ground_state": {"method": "r²SCAN+U", "program": "dft", "energy_above_hull_meV_per_atom": 0, "magnetic_order": "antiferromagnetic", "kind_of_order_is_decided_in_this_method": false}, "notes_on_the_results": {"notes": ["None of the figures below is given as a value, since r²SCAN loses the gap that the crystal has in its ground state.", "Spin–orbit coupling is added to the collinear state by second variation. In r²SCAN the spin moments within atomic spheres are V ±1.48 μB. This calculation leaves out the U, so its moments and gap differ from the ground state's.", "The easiest direction comes out as b. Spins along [0.56 0 1] cost 0.341 meV per magnetic atom more, and along [1 0 −0.22], the hardest, 0.405. The barrier between the first two is K = 1.31 MJ/m³, to within about 0.12 from the k-points and their smearing.", "Orbital moments within atomic spheres, in second variation, with the spins along b and then along [0.56 0 1], and positive where parallel to the atom's spin: V −0.072 and −0.032; O 0.002 and 0.001 μB.", "In the calculated order, spins are parallel out to 2.97 Å, and opposed in all of the V–V pairs at 3.02 Å. The real crystal's pattern can be another.", "The remaining notes are on the crystal's structure and ground state.", "The crystal's structure is within 0.1 Å of space group R-3m.", "The crystal's relaxation began in space group R-3m with 4 atoms in the primitive cell, and didn't keep that symmetry.", "The magnetic order is undecided, since the states that were compared may fill their orbitals differently."]}, "run_times": {"this_property": ["r²SCAN single point with force-theorem magnetic anisotropy (8 atoms, 135 k-points, spin-polarised): 26 s on 4 vCPUs (AMD EPYC).", "r²SCAN single point with force-theorem magnetic anisotropy, 2 runs (8 atoms, 560 k-points, spin-polarised): 22 s and 59 s (4,480-point k-mesh for the non-self-consistent bands) on 16 vCPUs (AMD EPYC).", "pymatgen, Ewald sums of magnetic dipoles: 2 s on 4 vCPUs (AMD EPYC).", "Together these used 23 vCPU-minutes."]}}